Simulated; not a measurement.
{"formula": "AgAlO2", "space_group": "P6_3/mmc", "property": "core-level shift in X-ray photoemission", "of": {"line": "Ag 3d", "reference": "silver, in space group 225"}, "method": {"name": "r²SCAN without spin–orbit coupling, with a core electron taken out of one atom in a supercell of 72 atoms, and the valence electrons relaxed (ΔSCF). Our own script subtracts the reference crystal's result", "program": "VASP 6.6.1, with our DFT code and pydefect 0.10.1 for a charged supercell's images", "known_error": "In our tests on 16 lines of oxides with a gap, 11 shifts were 0.4 to 1.5 eV above the measured ones, by 1.1 on average, and the others, which were Ti's and those of the narrow-gap Bi₂O₂Se, were up to 0.8 below them."}, "notes": ["The hole leaves the supercell charged. The screening part includes a correction of +0.39 eV for its periodic images, with the electrons' permittivity of 5.0 to 5.5 that our DFT code gives in r²SCAN.", "Counted from the valence band's top, as the known error's measurements of such crystals are too, a shift tells as much of that top as of the atom's charge. Counted from the Fermi level, as most spectra are, the line would lie higher by up to that top's real distance from the conduction band. The top is r²SCAN's, whose error differs between kinds of state, so a small shift between two crystals with unlike tops may be the functional's.", "A positive shift is a higher binding energy than the reference's. The initial-state part is from the level's depth in the ground state, and the screening part is positive where the hole is screened less well than in the reference. Satellites, vibrations and surfaces are left out.", "The level's depth is from the crystal's own cell, and the screening part from two runs of the supercell with the same settings, with the hole and without. There the hole's atom is a species of its own, and the others may have softer PAW files.", "The reference was calculated at its measured structure.", "The remaining notes are on the crystal's structure and ground state.", "r²SCAN puts Cu's and Ag's filled d levels too high, so such a compound's gap is typically 0.8 to 1.5 eV too narrow, and can close."], "values": {"binding_energy_from_the_valence_band_top_eV": 367.59, "binding_energy_shift_eV": -0.71, "initial_state_part_eV": -1.46, "screening_part_eV": 0.75, "counted_from": "the valence band's top", "reference_counted_from": "the Fermi level"}, "structure": {"cell": {"a": 2.88, "c": 12.26}, "sites": [["Ag", "2c", "1/3", "2/3", 0.25], ["Al", "2a", 0, 0, 0], ["O", "4f", "1/3", "2/3", 0.0779]], "relaxed_in": "r²SCAN", "starting_structure": "a measured one from the Crystallography Open Database"}, "ground_state": {"method": "r²SCAN", "program": "our DFT code", "energy_above_hull_meV_per_atom": 0, "magnetic_order": "none"}, "run_times": {"this_property": ["Our DFT code, r²SCAN DFPT permittivity and Born charges with their ground state (8 atoms, 300 k-points, 400-point k-mesh for the field's response in a reduced basis): 31 s on 16 vCPUs (AMD EPYC).", "pydefect, image-charge correction: 2 s on 4 vCPUs (AMD EPYC).", "Its runs, timed or not, include those on its reference."]}}